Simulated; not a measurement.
{"formula": "Er(OH)2Cl", "space_group": "P2_1/m", "property": "Seebeck coefficient against doping and temperature", "of": {"carriers": "electrons"}, "method": {"name": "Boltzmann equation at a constant relaxation time, on HSE06's bands without spin–orbit coupling, as our own script fitted them to its levels and r²SCAN's", "program": "Our DFT code and BoltzTraP2 26.3.1", "known_error": "In our only tests with gaps over 1 eV in r²SCAN, on three oxides and TiCoSb, whose gaps reach 2.2 eV, it fell short of all 14 measured coefficients, typically by a third. Those tests were with spin–orbit coupling."}, "notes": ["BoltzTraP2 interpolated the bands from 203 k-points that symmetry leaves distinct, and misses further points near the edges by about 1 meV.", "Each mass is that of one parabolic band with as many electrons and the same conductivity or Seebeck coefficient.", "The values without an axis are for grains of all orientations side by side. In so low a symmetry the axes are the conductivity's principal ones, which are found anew at each doping and temperature.", "While one sign of carrier conducts, the coefficient depends on how the relaxation time changes with energy, and not on its length. The second set of values has scattering in proportion to the density of states, which in doped crystals missed measurements by more, nearly always falling short, and sometimes had the wrong sign.", "The highest power factor is sought among the dopings of 10¹⁷ to 10²¹ per cm³ that give the coefficient the carriers' own sign, and leave the Fermi level within 0.5 eV of the gap.", "Doping only moves the Fermi level in the static crystal's bands, which is crude at 10²¹ per cm³. Phonon drag and polarons are left out, and whether the crystal can be so doped or so heated isn't calculated.", "The remaining notes are on the crystal's structure and ground state.", "Er is calculated as trivalent, with its 4f electrons held in the core, so their moment and levels are left out. Its PAW file is pslibrary's, regenerated with an added f projector that was set by agreement with VASP.", "The gap in r²SCAN+rVV10 is usually too narrow, but the 4f levels that are left out, above all Pr's and Tb's, can really lie inside a wide gap, and make the real one narrower still."], "caution": "Some of these results are doubtful; see the notes after them.", "values": {"net_doping_per_cm3": [1e+18, 1e+19, 1e+20, 1e+21], "seebeck_coefficient_microvolt_per_K": {"300 K": [-489, -294, -122, -39], "600 K": [-585, -388, -200, -72], "900 K": [-644, -447, -255, -100]}, "seebeck_coefficient_with_scattering_by_density_of_states_microvolt_per_K": {"300 K": [-434, -242, -81, -11], "600 K": [-525, -328, -144, -29], "900 K": [-578, -381, -190, -47]}, "seebeck_coefficient_by_axis_microvolt_per_K": {"best conducting": {"300 K": [-488, -293, -121, -42], "600 K": [-590, -393, -206, -76], "900 K": [-651, -453, -261, -102]}, "second": {"300 K": [-492, -297, -125, -40], "600 K": [-584, -387, -200, -74], "900 K": [-645, -447, -256, -104]}, "third": {"300 K": [-485, -290, -117, -25], "600 K": [-574, -376, -188, -53], "900 K": [-627, -429, -236, -83]}}, "conductivity_over_relaxation_time_1e18_per_ohm_m_s": {"300 K": [0.03, 0.3, 2.8, 22], "600 K": [0.027, 0.27, 2.6, 21], "900 K": [0.025, 0.25, 2.4, 20]}, "conductivity_over_relaxation_time_by_axis_1e18_per_ohm_m_s": {"best conducting": {"300 K": [0.037, 0.37, 3.5, 30], "600 K": [0.034, 0.34, 3.3, 29], "900 K": [0.032, 0.32, 3.1, 28]}, "second": {"300 K": [0.036, 0.35, 3.5, 27], "600 K": [0.034, 0.34, 3.3, 26], "900 K": [0.031, 0.31, 3.0, 25]}, "third": {"300 K": [0.016, 0.16, 1.5, 8.9], "600 K": [0.014, 0.14, 1.3, 8.5], "900 K": [0.012, 0.12, 1.2, 8.0]}}, "fermi_level_above_the_conduction_band_bottom_eV": {"300 K": [-0.08, -0.02, 0.07, 0.3], "600 K": [-0.22, -0.1, 0.04, 0.29], "900 K": [-0.39, -0.21, -0.01, 0.27]}, "conductivity_mass_in_electron_masses": {"300 K": [0.95, 0.95, 1.0, 1.3], "600 K": [1.0, 1.0, 1.1, 1.3], "900 K": [1.1, 1.1, 1.2, 1.4]}, "seebeck_mass_in_electron_masses": {"300 K": [0.97, 0.97, 0.99, 1.3], "600 K": [1.0, 1.0, 1.0, 1.2], "900 K": [1.1, 1.1, 1.1, 1.2]}, "highest_power_factor_over_relaxation_time_1e10_W_per_m_K2_s": {"300 K": 4.2, "600 K": 12, "900 K": 22}, "doping_at_that_power_factor_per_cm3": {"300 K": 9e+19, "600 K": 3e+20, "900 K": 5e+20}, "seebeck_coefficient_at_that_power_factor_microvolt_per_K": {"300 K": -129, "600 K": -122, "900 K": -135}, "gap_of_these_bands_eV": 6.25}, "structure": {"cell": {"a": 6.113, "b": 3.544, "c": 6.541, "beta": 106.14}, "sites": [["Er", "2e", 0.2162, 0.25, 0.3892], ["O", "2e", 0.0476, 0.25, 0.6609], ["O", "2e", 0.6044, 0.25, 0.4085], ["H", "2e", 0.1425, 0.25, 0.8067], ["H", "2e", 0.6247, 0.25, 0.2668], ["Cl", "2e", 0.7298, 0.25, 0.9275]], "relaxed_in": "r²SCAN+rVV10", "starting_structure": "a measured one from the Crystallography Open Database"}, "ground_state": {"method": "r²SCAN+rVV10", "program": "our DFT code", "energy_above_hull_meV_per_atom": 0, "magnetic_order_without_4f_moments": "none"}, "notes_on_the_results": {"notes": ["The bands are r²SCAN's, corrected by a fit to HSE06's own levels at 66 k-points. Near the edges the fit misses a point that is left out of it by about 3 meV, on average.", "The bands have a gap of 6.25 eV, against a gap of 5.29 eV in r²SCAN. The 4f electrons of Er are held in the core. That leaves out their moments, which would scatter the carriers, and their levels, which may lie in the gap and trap them.", "Within 0.3 eV of their bottom, the conduction bands have minima at Γ (one valley).", "These bands leave out spin–orbit coupling, which our DFT code can't give with the PAW files that we made to hold 4f in the core. It would change the coefficient wherever it splits or moves a band's edge. In VASP's r²SCAN, the bands have a gap of 5.27 eV with it, and a gap of 5.30 eV without."]}, "run_times": {"this_property": ["Our DFT code, r²SCAN single point, 2 runs (12 atoms): 11 s (72 k-points) and 20 s (280 k-points) on 4 vCPUs (Intel Xeon).", "Our DFT code, r²SCAN single point with band energies, 2 runs (12 atoms, 72 k-points): 5 s (bands at 137 k-points) and 6 s (bands at 122 k-points) on 16 vCPUs (Intel Xeon).", "Our DFT code, r²SCAN single point with band energies, 4 runs (12 atoms, 72 k-points): from 9 s (bands at 18 k-points) to 21 s (bands at 84 k-points) on 4 vCPUs (Intel Xeon), summing to 57 s.", "Gaussian-process model of a hybrid's correction to the bands, 3 runs: 1 s each on 4 vCPUs (AMD EPYC), summing to 3 s.", "Our DFT code, HSE06 single point with band energies, 2 runs (12 atoms, 48 k-points, light settings): 78 s (bands at 20 k-points) and 1.8 min (bands at 28 k-points) on 16 vCPUs (Intel Xeon).", "BoltzTraP2, band interpolation and Boltzmann transport (12 atoms, 7 bands, 203 irreducible k-points): 6 s on 4 vCPUs (AMD EPYC).", "BoltzTraP2, band interpolation and search for valleys (12 atoms, 7 bands, 203 irreducible k-points): 3 s on 4 vCPUs (AMD EPYC).", "Together these used 59 vCPU-minutes."]}}